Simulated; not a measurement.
{"material": "amorphous Si₅₁B₂₅Zn₂₄ oxide", "family": "silicate glasses and oxynitrides", "design": {"base": "Si", "second": "B", "second_percent": 25, "third": "Zn", "third_percent": 24, "fourth": null, "fourth_percent": 0, "nitrogen": 0}, "nominal_atomic_percent": {"B": 9.49, "O": 62.05, "Si": 19.35, "Zn": 9.11}, "method": "One cell of this glass, which learned potentials quenched from the melt and DFT then relaxed. One cell's values scatter about the glass's. Springs kept the hot anions from pairing. So fast a quench leaves more disorder than a real glass has, and the composition may really crystallise or unmix. VASP then calculated the cells in r²SCAN+rVV10 at one k-point, without spin. A cell counts as relaxed if no force is over 0.15 eV/Å. A learned potential proposes how the ions follow a strain or a field, and directions in which it slides are pinned. That can leave one cell's modulus a fifth too high. The moduli are Voigt's averages, an upper bound. Neighbours are counted within 1.32 times the cation's usual distance to its three nearest anions, and their means are over the cations. The mean bond length averages each kind of bond's median. The formation energy is from the elements' crystals and molecules, whose runs had their own cutoff and k-meshes, with no correction. The electrons' responses are plain r²SCAN's. The spectrum is of independent electrons on a finer mesh, with the empty bands raised by HSE06's shift. Tauc's line is fitted where α is 30,000 to 200,000 per cm, and no gap is given where it ends well below the cells' lowest transitions. The index is at 633 nm, from ε∞ in a finite field, with that spectrum's dispersion.", "check_against_measurements": {"summary": "Against measurements on dense films and bulk glasses of oxides and oxynitrides, this method's mean error, and its root-mean-square error in a change, were: density 1% low and 5% (45 cases); Young's modulus 18% low and 21% (29 cases); index 1% high and 3% (34 cases); dielectric constant κ 3% low and 37% (76 cases); Tauc gap 13% low and 23% (31 cases, and 1 with no value). Over amorphous materials of all sorts, they were 1% high and 2% for 50 bond lengths, and 1% high and 13% for 53 coordination numbers. No formation energy or thermal conductivity was compared.", "properties": {"density": {"bar": "met", "least_change_taken_as_resolved": "12%"}, "Young's modulus": {"bar": "missed, with an error in a change of 21% (23% among films), against a bar of 11% and 64% for predicting no change", "least_change_taken_as_resolved": "26%"}, "refractive index": {"bar": "missed, with an error in a change of 4.1% among films, against a bar of 3.5% and 19% for predicting no change", "least_change_taken_as_resolved": "7%"}, "dielectric constant κ": {"bar": "missed, with an error in a change of 37% (45% among films), against a bar of 15% and 90% for predicting no change", "least_change_taken_as_resolved": "57%"}, "Tauc gap": {"bar": "missed, with an error in a change of 23%, against a bar of 9% and 39% for predicting no change", "least_change_taken_as_resolved": "26%"}, "mean bond length": {"bar": "missed, with an error in a change of 2.7% among films, against a bar of 2% and 22% for predicting no change", "least_change_taken_as_resolved": "4%"}, "mean coordination number": {"bar": "missed, with an error in a change of 13% (15% among films), against a bar of 10% and 69% for predicting no change", "least_change_taken_as_resolved": "17%"}}}, "atoms_in_the_cell": {"B": 10, "O": 62, "Si": 19, "Zn": 9}, "density_g_per_cm3": 2.835, "mean_coordination": 3.711, "mean_bond_length_angstrom": 1.655, "formation_energy_ev_per_atom": -2.592, "static_dielectric_constant": 6.089, "refractive_index": 1.572, "tauc_gap_ev": 4.809, "electronic_dielectric_constant": 2.436, "hse06_gap_between_levels_at_gamma_ev": 5.151, "failures": ["It gave no elastic constants. They came out unstable, which this method's noise can cause."], "structure_from_the_learned_potential": {"cubic_cell_side_angstrom": 11.108, "positions_angstrom": {"B": [[4.401, 9.122, 0.202], [2.39, 3.934, 9.813], [5.376, 0.648, 4.056], [1.052, 2.193, 5.279], [8.733, 3.172, 2.688], [3.449, 1.575, 5.392], [1.512, 5.575, 2.315], [4.549, 3.042, 6.956], [4.643, 0.189, 10.572], [10.972, 4.098, 6.443]], "O": [[3.861, 2.836, 5.766], [4.722, 1.499, 10.84], [4.99, 10.354, 0.408], [2.684, 5.844, 1.666], [4.645, 4.272, 7.49], [5.955, 5.797, 3.699], [8.599, 1.409, 10.921], [9.998, 3.65, 2.515], [4.464, 6.551, 8.663], [7.522, 5.919, 5.774], [6.119, 8.975, 7.887], [1.171, 8.859, 2.408], [5.444, 1.756, 3.261], [7.784, 3.986, 3.278], [8.134, 10.569, 1.567], [10.782, 9.533, 9.448], [2.114, 0.045, 1.728], [6.957, 2.652, 5.869], [7.234, 8.473, 2.67], [6.171, 10.661, 3.936], [0.422, 6.387, 2.3], [6.923, 0.154, 6.824], [8.511, 9.66, 4.629], [9.763, 8.403, 1.957], [8.271, 5.955, 0.808], [3.202, 8.845, 0.766], [5.014, 8.267, 10.468], [10.049, 0.866, 8.844], [2.334, 2.966, 8.907], [1.003, 2.384, 1.466], [1.409, 0.065, 8.177], [4.839, 5.789, 0.132], [7.74, 10.682, 9.216], [9.908, 4.394, 5.647], [10.249, 7.84, 5.636], [3.638, 9.542, 3.223], [8.672, 9.283, 7.18], [1.4, 4.401, 3.023], [2.504, 5.904, 7.114], [0.719, 7.296, 8.569], [2.119, 1.28, 5.415], [9.474, 7.094, 9.703], [0.079, 5.02, 7.445], [0.449, 2.203, 4.064], [4.599, 3.9, 1.951], [3.05, 3.837, 11.023], [3.07, 9.359, 6.685], [4.041, 10.907, 9.383], [10.485, 0.405, 1.514], [8.38, 1.914, 2.325], [0.946, 0.574, 10.567], [0.416, 7.782, 0.085], [10.779, 10.387, 5.854], [6.874, 6.521, 9.731], [7.736, 2.076, 8.427], [5.159, 1.979, 7.577], [4.346, 0.584, 5.022], [1.772, 5.159, 9.573], [4.825, 6.387, 5.997], [0.712, 3.024, 6.294], [6.23, 8.211, 4.965], [7.876, 8.448, 0.101]], "Si": [[1.286, 5.822, 8.188], [0.151, 7.86, 1.673], [10.877, 7.935, 9.721], [3.772, 4.862, 0.932], [6.746, 1.729, 7.16], [7.34, 9.976, 7.783], [0.41, 3.16, 2.764], [0.871, 0.826, 1.049], [7.05, 9.308, 4.083], [5.302, 6.751, 10.019], [8.516, 0.986, 9.356], [8.309, 8.977, 1.544], [9.608, 9.3, 5.823], [4.104, 5.783, 7.298], [8.932, 0.811, 1.277], [0.21, 11.054, 9.229], [2.561, 9.602, 2.068], [6.18, 6.58, 5.133], [8.147, 6.94, 10.648]], "Zn": [[1.325, 10.095, 6.572], [8.055, 4.019, 5.325], [7.263, 5.889, 2.316], [9.437, 6.294, 6.018], [4.381, 9.565, 8.033], [2.835, 1.221, 8.992], [4.828, 2.012, 1.457], [5.774, 3.73, 3.505], [3.676, 9.471, 4.995]]}}, "structure_relaxed_by_dft": {"cubic_cell_side_angstrom": 10.919, "positions_angstrom": {"B": [[4.311, 9.098, 0.252], [2.467, 3.865, 9.664], [5.208, 0.663, 3.965], [0.92, 1.983, 5.344], [8.437, 3.111, 2.609], [3.356, 1.503, 5.335], [1.488, 5.355, 2.445], [4.433, 3.079, 6.755], [4.974, 0.313, 10.428], [10.667, 3.92, 6.472]], "O": [[3.726, 2.84, 5.569], [5.552, 1.505, 10.601], [4.956, 10.275, 0.53], [2.71, 5.517, 1.85], [4.623, 4.333, 7.194], [5.668, 5.656, 3.751], [8.63, 1.474, 10.576], [9.755, 3.415, 2.535], [4.136, 6.503, 8.519], [7.349, 5.934, 5.733], [6.027, 8.795, 7.644], [1.09, 8.638, 2.436], [5.171, 1.794, 3.209], [7.547, 3.924, 3.242], [7.983, 10.379, 1.313], [10.529, 9.368, 9.336], [2.037, 0.013, 1.835], [6.652, 2.705, 5.626], [7.034, 8.356, 2.549], [6.087, 10.581, 3.735], [0.41, 6.163, 2.258], [6.792, 0.181, 6.574], [8.417, 9.564, 4.431], [9.533, 8.164, 1.807], [7.895, 5.691, 0.694], [3.203, 8.707, 0.91], [4.778, 8.342, 10.107], [9.966, 0.855, 8.494], [2.425, 2.949, 8.7], [1.066, 2.4, 1.54], [1.53, 10.865, 8.123], [4.663, 5.966, 0.182], [7.623, 10.563, 8.958], [9.715, 4.335, 5.581], [10.167, 7.738, 5.388], [3.479, 9.301, 3.443], [8.578, 9.144, 6.954], [1.288, 4.277, 3.284], [2.305, 5.666, 6.916], [0.667, 7.15, 8.381], [2.054, 1.154, 5.511], [9.272, 6.886, 9.524], [10.86, 4.778, 7.53], [0.37, 1.992, 4.106], [5.041, 4.02, 1.781], [3.212, 3.73, 10.827], [3.092, 9.045, 6.706], [4.235, 10.91, 9.29], [10.25, 0.544, 1.636], [7.932, 1.953, 2.037], [0.859, 0.588, 10.456], [0.46, 7.566, 0.061], [10.705, 10.287, 5.7], [6.613, 6.414, 9.391], [7.667, 2.13, 8.088], [5.005, 2.01, 7.412], [4.283, 0.553, 5.004], [1.779, 5.068, 9.5], [4.602, 6.56, 5.904], [0.514, 2.785, 6.36], [6.055, 8.194, 4.836], [7.592, 8.221, 10.91]], "Si": [[1.188, 5.642, 8.105], [0.134, 7.635, 1.64], [10.652, 7.764, 9.553], [3.853, 4.787, 0.948], [6.569, 1.742, 6.929], [7.226, 9.813, 7.545], [0.364, 3.025, 2.87], [0.855, 0.842, 1.129], [6.94, 9.237, 3.915], [5.088, 6.782, 9.776], [8.446, 1.038, 9.029], [8.097, 8.778, 1.395], [9.534, 9.203, 5.613], [3.897, 5.774, 7.115], [8.745, 0.843, 1.131], [0.248, 10.85, 9.076], [2.498, 9.402, 2.225], [6.007, 6.551, 5.068], [7.884, 6.708, 10.374]], "Zn": [[1.457, 9.9, 6.392], [7.882, 4.038, 5.218], [6.674, 5.425, 2.061], [9.293, 6.252, 5.866], [4.29, 9.342, 8.142], [2.906, 1.196, 8.77], [5.662, 2.112, 1.392], [5.432, 3.622, 3.842], [4.023, 8.87, 5.134]]}}, "run_times": ["melt and quench on the learned potential PET-MAD-S 1.6 (with VASP's single points, to correct its pressure), 6 runs (98 to 105 atoms): 4,717 to 7,916 s each on 4 vCPUs (AMD EPYC, Intel Xeon).", "r²SCAN+rVV10 relaxation in VASP, 6 runs (98 to 105 atoms): 676 to 3,741 s each on 16 vCPUs (AMD EPYC, Intel Xeon).", "r²SCAN response to a field in VASP, 4 runs (98 to 105 atoms): 1,430 to 1,856 s each on 16 vCPUs (AMD EPYC).", "r²SCAN+rVV10 force constants in VASP, 4 runs (98 to 105 atoms): 1,370 to 2,034 s each on 16 vCPUs (AMD EPYC).", "r²SCAN+rVV10 elastic constants in VASP, with no result: 2,344 s on 16 vCPUs (AMD EPYC).", "HSE06 levels in VASP, 4 runs (98 to 105 atoms): 167 to 319 s each on 16 vCPUs (AMD EPYC, Intel Xeon).", "r²SCAN optical spectrum in VASP, 4 runs (98 to 105 atoms): 524 to 994 s each on 16 vCPUs (AMD EPYC, Intel Xeon).", "r²SCAN+rVV10 elastic constants in VASP, 5 runs (98 to 105 atoms): 1,663 to 3,380 s each on 16 vCPUs (AMD EPYC, Intel Xeon).", "r²SCAN response to a field in VASP (again, by damped steps, as the Born charges had missed their sum rule) (98 atoms): 2,920 s on 16 vCPUs (Intel Xeon)."]}